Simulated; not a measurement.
{"formula": "Sr2Pd3ZnSb4", "space_group": "P-4m2", "property": "band gap", "method": {"name": "HSE06, without phonons or spin–orbit coupling, but for the values that name the coupling", "program": "dft", "known_error": "In our tests HSE06 closed several narrow gaps, of up to 0.3 eV, and an optical one of 0.75 eV. A zero can also be false where the real crystal has a lower symmetry."}, "structure": {"cell": {"a": 4.612, "c": 11.13}, "sites": [["Sr", "2g", 0, 0.5, 0.2479], ["Pd", "1a", 0, 0, 0], ["Pd", "2g", 0, 0.5, 0.6279], ["Zn", "1b", 0.5, 0.5, 0], ["Sb", "1c", 0.5, 0.5, 0.5], ["Sb", "1d", 0, 0, 0.5], ["Sb", "2g", 0, 0.5, 0.866]], "relaxed_in": "r²SCAN", "starting_structure": "a calculated one from the Alexandria database"}, "values": {"band_gap_eV": 0.0, "band_gap_with_spin_orbit_eV": 0.0}, "ground_state": {"method": "r²SCAN", "program": "dft", "energy_above_hull_meV_per_atom": 22, "band_gap_eV": 0.0, "band_gap_with_spin_orbit_eV": 0.0, "magnetic_order": "none"}, "notes_on_the_results": {"notes": ["When HSE06 is made self-consistent with spin–orbit coupling, there is still no gap."]}, "run_times": {"this_property": ["HSE06 single point with band energies (10 atoms, 64 k-points, bands at 5 k-points): 39 s on 16 vCPUs (AMD EPYC).", "r²SCAN+SOC single point with band energies (10 atoms, 100 k-points, with a search for the band edges over many further k-points): 11 s on 16 vCPUs (AMD EPYC).", "HSE06+SOC single point (10 atoms, 64 k-points): 3.3 min on 16 vCPUs (AMD EPYC).", "Together these used 66 vCPU-minutes."]}}